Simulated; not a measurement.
{"formula": "CdZn3Al8S16", "space_group": "R3m", "property": "Bader charges", "method": {"name": "r²SCAN, with Bader's analysis of the density", "program": "our DFT code", "known_error": "In our tests on over 100 crystals, our DFT code's and VASP's mean charges of an element differed by 0.01 e in the median, and by about 0.3 e at most, in perchlorates, where our DFT code's match a calculation with all the electrons."}, "notes": ["A Bader charge is not an oxidation state: in a salt it's usually smaller, and in an alloy it also counts how the atoms share the space.", "Our own script averages the atoms' charges, and gives any maximum of the density on a bond between two like atoms of a non-metal or metalloid to those atoms.", "The remaining notes are on the crystal's structure and ground state.", "The gap in r²SCAN is typically 20 to 30% too narrow, by our tests."], "values": {"mean_charges_e": {"Cd": 0.94, "Zn": 0.99, "Al": 2.37, "S": -1.43}, "mean_basin_volumes_Å3": {"Cd": 18.9, "Zn": 13.5, "Al": 4.6, "S": 26.1}}, "structure": {"cell": {"a": 7.134, "c": 34.959}, "sites": [["Cd", "3a", 0, 0, -0.0008], ["Zn", "3a", 0, 0, 0.1246], ["Zn", "3a", 0, 0, 0.4998], ["Zn", "3a", 0, 0, 0.6251], ["Al", "3a", 0, 0, 0.3125], ["Al", "3a", 0, 0, 0.8125], ["Al", "9b", 0.1662, 0.8338, 0.3966], ["Al", "9b", 0.1673, 0.8327, 0.8948], ["S", "3a", 0, 0, 0.1917], ["S", "3a", 0, 0, 0.4338], ["S", "3a", 0, 0, 0.6925], ["S", "3a", 0, 0, 0.929], ["S", "9b", 0.1538, 0.8462, 0.269], ["S", "9b", 0.154, 0.846, 0.7693], ["S", "9b", 0.1787, 0.8213, 0.5217], ["S", "9b", 0.1854, 0.8146, 0.0237]], "relaxed_in": "r²SCAN", "starting_structure": "a calculated one from the Materials Project"}, "ground_state": {"method": "r²SCAN", "program": "our DFT code", "energy_above_hull_meV_per_atom": 10, "magnetic_order": "none"}, "run_times": {"this_property": ["Our DFT code, r²SCAN single point with Bader charges (28 atoms, 108 k-points): 26 s on 16 vCPUs (Intel Xeon)."]}}